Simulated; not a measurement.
{"material": "amorphous SiO₂/largely crystalline HfO₂ with an oxide layer of 50% Rb and 50% Ta", "family": "dipole layers between amorphous silica and largely crystalline hafnia", "design": {"dopant": "Rb", "codopant": "Ta", "share": 50}, "added_cations_1e14_per_cm2": {"Rb": 3.63, "Ta": 3.63}, "method": "Learned potentials made this structure. NEP89 quenched the two films, and PET-MAD relaxed them, and then, with every mass set to 25 u, melted the middle of the stack at 5000 K, held it at 3200 K for 4.5 ps, cooled it to 1400 K in 9 ps and then to 100 K, and relaxed it. r²SCAN at 500 eV (PAW, Γ point, dipole correction) then relaxed it for up to 12 steps, towards 0.12 eV/Å. Atoms tagged 0 stayed where the potentials put them, and those tagged 2 moved as one body. The undoped stacks' and crystalline oxides' values were calculated beforehand in the DFT code, with the same PAW files. A threshold shift is the vacuum step of a blank, which is the same stack with a layer of HfO₂, less this stack's.", "check_against_measurements": "This method missed its check: for six elements, differences between mean shifts were 0.32 V off, where 0.25 was allowed and predicting no change gives 0.44. That supports a large change's direction, and not its size. The other quantities are unchecked. No measured shift was compared for Rb.", "limits": "There is no silicon channel, gate metal or fixed charge, and the layer was put at the interface by hand. The potentials have no explicit long-range electrostatics. PET-MAD's energies favour large dipoles more than r²SCAN's do, so it probably exaggerates differences between layers. The slab's free faces can set its gap. The melt's height is fixed by an assumed volume for each oxide, which the added thickness mostly repeats.", "note": "This is one small glass. Its step scatters from glass to glass by 0.6 to 1.2 V, depending on the layer, so only the mean of many is a prediction. A state's shares are as the DFT code divides it among the atoms, and another division would give other shares.", "zero_of_the_shifts": "The blank only adds HfO₂ to HfO₂, which should shift nothing, yet its vacuum step lies 0.26 ± 0.05 V from that of the stack with no layer, for an unknown cause. So the zero of these shifts is unsure by about that much, and those from the blank were mostly more negative than the measured ones.", "threshold_shift_of_all_cells_V": {"mean": -1.18, "standard_error": 0.084, "cells": 128, "mean_from_the_stack_with_no_layer": -0.916}, "r2SCAN": {"vacuum_step_hafnia_less_silica_eV": 0.539, "slab_gap_eV": 3.579, "highest_filled_state_shares": {"O": 0.96, "Si": 0.0, "Hf": 0.03, "Ta": 0.01, "Rb": 0.01}, "lowest_empty_state_shares": {"O": 0.71, "Si": 0.27, "Hf": 0.0, "Ta": 0.0, "Rb": 0.02}, "threshold_shift_V": -2.127, "largest_force_left_eV_per_angstrom": 0.065, "dopants": {"Rb": {"effective_coordination_number": 5.86, "oxygen_bond_angstrom": 2.975, "share_of_its_oxygens_on_Si": 0.27, "share_of_its_oxygens_on_Hf": 0.45}, "Ta": {"effective_coordination_number": 4.62, "oxygen_bond_angstrom": 1.943, "share_of_its_oxygens_on_Si": 0.0, "share_of_its_oxygens_on_Hf": 0.67}}, "Si_O_Si_bridges": 48, "oxygens_on_one_Si": 0, "O_O_bonds": 0}, "structure_from_the_learned_potentials": {"cell_angstrom": [10.5, 10.5, 30.0], "elements": "O Si O O Si O O O O O O O Si Si O O Si Si O O Si O O O O O O Si Si O Si Si O Si Si Si O Si O O O Si Si O O O O O Si Si O O Si Si O O O O O O Si O O O O Si O O O O Si O O O O Hf O O Hf O O O O O O O Hf O O O O O O Hf O O O O Hf O O O Hf Hf O O Hf Hf O O O O O O O O Hf O Hf O Hf Hf O Hf O Hf O Hf O Hf Hf O Hf O O Hf O Hf Hf O O Hf O Hf O Ta O Ta O O Rb Rb O Ta O O Rb O O Ta O O O Rb", "tags": "11101010001001110000010010011111101100010101111100010010000101001011001012222211221111222121212211221211112221111112122212222121211121212221121111111111111111111111", "positions_angstrom": [[2.487, 5.385, 10.452], [1.95, 8.141, 12.059], [10.246, 1.913, 11.21], [10.174, 3.996, 5.399], [6.025, 1.612, 11.96], [6.128, 1.006, 5.877], [5.677, 1.534, 10.377], [4.032, 7.667, 8.5], [0.287, 7.834, 7.715], [8.171, 8.088, 8.065], [5.306, 0.273, 12.607], [9.475, 1.37, 5.79], [5.433, 10.312, 6.771], [3.204, 4.131, 9.684], [9.821, 8.409, 10.031], [8.912, 10.158, 11.709], [9.619, 8.668, 8.465], [2.504, 10.096, 7.033], [2.319, 4.42, 5.778], [2.261, 8.677, 6.231], [0.765, 8.012, 6.171], [6.87, 7.062, 10.108], [1.303, 0.606, 6.66], [10.314, 9.224, 5.56], [8.384, 7.578, 12.15], [5.412, 8.695, 6.454], [7.575, 3.194, 5.701], [2.279, 5.23, 12.072], [4.697, 9.344, 12.053], [4.672, 4.105, 10.418], [6.844, 7.073, 11.72], [8.784, 1.167, 11.144], [10.241, 4.171, 9.99], [4.936, 7.294, 7.196], [5.094, 4.44, 11.966], [0.699, 3.2, 10.856], [6.409, 2.52, 8.004], [6.594, 1.3, 9.065], [6.242, 6.45, 7.643], [2.117, 2.909, 10.042], [8.523, 5.543, 8.623], [9.49, 8.67, 11.578], [10.264, 0.127, 6.444], [8.121, 1.182, 9.652], [1.179, 4.007, 12.224], [3.228, 8.953, 12.699], [6.272, 5.573, 12.12], [5.806, 8.176, 12.333], [9.132, 2.937, 6.108], [0.816, 5.0, 6.031], [6.099, 10.469, 8.254], [2.219, 8.076, 10.471], [6.217, 2.586, 6.378], [9.75, 4.507, 8.497], [1.812, 6.642, 12.672], [9.269, 3.171, 7.712], [0.504, 5.069, 7.629], [4.152, 6.164, 6.32], [0.719, 6.55, 5.467], [4.448, 9.417, 10.453], [3.755, 4.588, 6.55], [3.724, 4.878, 12.737], [2.544, 9.824, 8.625], [3.454, 4.271, 8.114], [0.436, 8.702, 12.351], [7.463, 6.754, 8.636], [5.466, 2.989, 12.624], [7.638, 1.763, 12.134], [3.888, 0.28, 6.63], [4.923, 3.544, 6.052], [3.331, 8.727, 9.496], [9.679, 10.195, 7.907], [1.343, 0.764, 20.735], [2.786, 2.449, 22.581], [0.061, 2.44, 22.775], [4.19, 7.69, 23.071], [2.819, 0.692, 24.532], [8.07, 0.692, 24.532], [0.043, 4.147, 19.452], [4.01, 6.129, 19.059], [0.054, 5.937, 22.78], [8.064, 4.191, 24.546], [1.402, 4.228, 20.884], [9.635, 1.212, 17.168], [6.592, 0.622, 20.753], [1.418, 5.58, 18.659], [9.437, 4.187, 23.071], [2.814, 4.189, 24.541], [0.38, 0.686, 24.59], [3.852, 4.608, 17.149], [2.778, 5.935, 22.584], [4.274, 2.456, 18.999], [8.028, 5.935, 22.586], [7.828, 5.9, 20.502], [8.037, 2.451, 22.585], [0.061, 9.435, 22.772], [9.063, 4.128, 16.68], [3.908, 7.637, 21.032], [1.528, 2.44, 24.163], [8.067, 7.688, 24.536], [9.273, 5.739, 19.058], [5.626, 7.695, 24.601], [5.286, 7.728, 19.436], [10.469, 0.827, 19.04], [1.266, 2.568, 18.87], [9.155, 4.228, 21.034], [4.19, 4.191, 23.07], [6.779, 2.443, 24.168], [5.307, 9.44, 22.779], [6.921, 1.644, 18.509], [9.149, 0.687, 20.832], [6.672, 3.992, 17.469], [9.156, 7.638, 20.832], [3.91, 4.241, 20.831], [9.186, 2.626, 19.136], [0.376, 7.688, 24.596], [5.116, 4.315, 18.767], [5.63, 0.691, 24.593], [9.442, 7.686, 23.068], [5.623, 4.191, 24.6], [7.925, 9.419, 20.432], [4.196, 0.693, 23.067], [2.815, 7.688, 24.538], [6.774, 5.94, 24.171], [5.312, 2.444, 22.778], [7.695, 2.329, 20.489], [5.304, 5.943, 22.785], [2.428, 9.553, 20.488], [2.785, 9.439, 22.583], [2.574, 5.976, 20.513], [10.347, 7.578, 18.768], [7.342, 1.752, 15.639], [1.527, 9.436, 24.163], [1.406, 7.758, 20.295], [8.037, 9.438, 22.584], [2.671, 2.467, 20.423], [0.373, 4.187, 24.597], [9.447, 0.688, 23.066], [6.777, 9.44, 24.165], [3.895, 0.704, 20.845], [9.503, 9.428, 18.998], [1.523, 5.935, 24.167], [9.066, 7.252, 17.165], [5.207, 0.555, 19.093], [4.396, 0.182, 17.178], [2.876, 9.455, 17.103], [1.435, 7.856, 17.506], [2.691, 6.158, 17.113], [2.124, 9.984, 15.591], [6.634, 6.269, 18.637], [6.966, 9.26, 16.066], [4.734, 2.494, 15.516], [3.839, 7.726, 16.776], [8.103, 2.409, 17.104], [1.674, 10.222, 18.499], [6.664, 4.12, 20.285], [0.959, 2.935, 15.653], [1.805, 5.702, 15.643], [3.948, 9.273, 19.163], [7.889, 5.683, 17.061], [6.518, 9.319, 18.889], [7.118, 6.193, 15.571], [6.65, 7.635, 20.864], [0.154, 7.873, 15.053]]}, "structure_after_r2SCAN": {"cell_angstrom": [10.5, 10.5, 30.0], "elements": "O Si O O Si O O O O O O O Si Si O O Si Si O O Si O O O O O O Si Si O Si Si O Si Si Si O Si O O O Si Si O O O O O Si Si O O Si Si O O O O O O Si O O O O Si O O O O Si O O O O Hf O O Hf O O O O O O O Hf O O O O O O Hf O O O O Hf O O O Hf Hf O O Hf Hf O O O O O O O O Hf O Hf O Hf Hf O Hf O Hf O Hf O Hf Hf O Hf O O Hf O Hf Hf O O Hf O Hf O Ta O Ta O O Rb Rb O Ta O O Rb O O Ta O O O Rb", "tags": "11101010001001110000010010011111101100010101111100010010000101001011001012222211221111222121212211221211112221111112122212222121211121212221121111111111111111111111", "positions_angstrom": [[2.503, 5.39, 10.462], [1.939, 8.142, 12.142], [10.258, 1.894, 11.181], [10.174, 3.996, 5.399], [6.04, 1.598, 11.968], [6.128, 1.006, 5.877], [5.692, 1.532, 10.376], [4.032, 7.667, 8.5], [0.287, 7.834, 7.715], [8.171, 8.088, 8.065], [5.296, 0.256, 12.563], [9.475, 1.37, 5.79], [5.433, 10.312, 6.771], [3.215, 4.135, 9.696], [9.811, 8.392, 10.028], [8.908, 10.146, 11.672], [9.619, 8.668, 8.465], [2.504, 10.096, 7.033], [2.319, 4.42, 5.778], [2.261, 8.677, 6.231], [0.765, 8.012, 6.171], [6.858, 7.073, 10.092], [1.303, 0.606, 6.66], [10.314, 9.224, 5.56], [8.368, 7.554, 12.139], [5.412, 8.695, 6.454], [7.575, 3.194, 5.701], [2.287, 5.21, 12.088], [4.697, 9.329, 12.036], [4.678, 4.095, 10.432], [6.829, 7.051, 11.7], [8.79, 1.158, 11.125], [10.232, 4.162, 9.982], [4.936, 7.294, 7.196], [5.1, 4.415, 11.997], [0.706, 3.193, 10.839], [6.409, 2.52, 8.004], [6.594, 1.3, 9.065], [6.242, 6.45, 7.643], [2.117, 2.911, 10.013], [8.523, 5.543, 8.623], [9.486, 8.657, 11.58], [10.264, 0.127, 6.444], [8.127, 1.18, 9.63], [1.172, 4.003, 12.188], [3.239, 8.977, 12.718], [6.289, 5.55, 12.089], [5.791, 8.146, 12.318], [9.132, 2.937, 6.108], [0.816, 5.0, 6.031], [6.099, 10.469, 8.254], [2.22, 8.094, 10.532], [6.217, 2.586, 6.378], [9.75, 4.507, 8.497], [1.827, 6.621, 12.694], [9.269, 3.171, 7.712], [0.504, 5.069, 7.629], [4.152, 6.164, 6.32], [0.719, 6.55, 5.467], [4.457, 9.391, 10.437], [3.755, 4.588, 6.55], [3.73, 4.868, 12.739], [2.544, 9.824, 8.625], [3.454, 4.271, 8.114], [0.406, 8.663, 12.368], [7.463, 6.754, 8.636], [5.463, 2.958, 12.623], [7.654, 1.759, 12.117], [3.888, 0.28, 6.63], [4.923, 3.544, 6.052], [3.31, 8.712, 9.515], [9.679, 10.195, 7.907], [0.563, -0.386, 20.426], [2.002, 1.314, 22.276], [-0.723, 1.306, 22.471], [3.407, 6.555, 22.766], [2.035, -0.443, 24.227], [7.286, -0.442, 24.227], [-0.726, 3.018, 19.155], [3.268, 4.985, 18.753], [-0.73, 4.802, 22.475], [7.28, 3.057, 24.242], [0.631, 3.099, 20.578], [8.883, 0.073, 16.872], [5.81, -0.499, 20.449], [0.682, 4.423, 18.333], [8.654, 3.053, 22.766], [2.031, 3.054, 24.237], [-0.404, -0.449, 24.286], [3.086, 3.439, 16.85], [1.994, 4.8, 22.279], [3.502, 1.315, 18.701], [7.244, 4.8, 22.281], [7.072, 4.776, 20.201], [7.253, 1.316, 22.281], [-0.723, 8.301, 22.467], [8.353, 3.006, 16.43], [3.132, 6.504, 20.716], [0.744, 1.305, 23.858], [7.283, 6.553, 24.232], [8.526, 4.626, 18.749], [4.842, 6.56, 24.296], [4.522, 6.598, 19.133], [9.693, -0.316, 18.767], [0.497, 1.43, 18.573], [8.383, 3.105, 20.721], [3.407, 3.057, 22.766], [5.995, 1.308, 23.863], [4.523, 8.305, 22.474], [6.158, 0.506, 18.189], [8.369, -0.448, 20.526], [5.936, 2.873, 17.186], [8.387, 6.507, 20.514], [3.141, 3.107, 20.507], [8.421, 1.49, 18.841], [-0.408, 6.554, 24.291], [4.346, 3.164, 18.487], [4.846, -0.443, 24.289], [8.658, 6.551, 22.763], [4.84, 3.057, 24.295], [7.149, 8.284, 20.137], [3.412, -0.442, 22.762], [2.031, 6.553, 24.234], [5.99, 4.806, 23.866], [4.528, 1.309, 22.473], [6.922, 1.198, 20.196], [4.52, 4.808, 22.48], [1.665, 8.411, 20.19], [2.001, 8.304, 22.278], [1.814, 4.839, 20.208], [9.59, 6.46, 18.454], [6.648, 0.682, 15.308], [0.743, 8.301, 23.858], [0.642, 6.617, 19.961], [7.253, 8.304, 22.279], [1.895, 1.327, 20.124], [-0.411, 3.052, 24.292], [8.664, -0.447, 22.761], [5.993, 8.305, 23.86], [3.114, -0.435, 20.537], [8.727, 8.293, 18.689], [0.739, 4.801, 23.862], [8.351, 6.127, 16.82], [4.436, -0.579, 18.803], [3.636, -0.935, 16.868], [2.141, 8.315, 16.798], [0.701, 6.705, 17.186], [1.97, 5.026, 16.814], [1.437, 8.768, 15.227], [5.913, 5.168, 18.328], [6.427, 8.227, 15.882], [4.065, 1.426, 15.219], [3.134, 6.593, 16.523], [7.371, 1.295, 16.819], [0.907, 9.086, 18.17], [5.898, 2.992, 19.971], [0.419, 1.732, 15.673], [1.159, 4.608, 15.285], [3.181, 8.141, 18.853], [7.157, 4.564, 16.77], [5.753, 8.19, 18.593], [6.383, 5.051, 15.271], [5.876, 6.503, 20.564], [-0.518, 6.678, 14.652]]}, "run_times": ["melt and quench of 2 cells with the learned potential PET-MAD, 64 runs (164 atoms): 2,657 to 6,683 s each on 4 vCPUs (AMD EPYC, Intel Xeon).", "r²SCAN relaxation, 128 runs (164 atoms): 102 to 1,099 s each on 16 vCPUs (AMD EPYC, Intel Xeon).", "HSE06 single point, 4 runs (164 atoms): 450 to 1,037 s each on 16 vCPUs (AMD EPYC, Intel Xeon)."]}